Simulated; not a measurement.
{"material": "amorphous SiO₂/largely crystalline HfO₂ with an oxide layer of 75% Ge and 25% Mg", "family": "dipole layers between amorphous silica and largely crystalline hafnia", "design": {"dopant": "Mg", "codopant": "Ge", "share": 75}, "added_cations_1e14_per_cm2": {"Ge": 5.44, "Mg": 1.81}, "method": "Learned potentials made this structure. NEP89 quenched the two films, and PET-MAD relaxed them, and then, with every mass set to 25 u, melted the middle of the stack at 5000 K, held it at 3200 K for 4.5 ps, cooled it to 1400 K in 9 ps and then to 100 K, and relaxed it. r²SCAN at 500 eV (PAW, Γ point, dipole correction) then relaxed it for up to 12 steps, towards 0.12 eV/Å. Atoms tagged 0 stayed where the potentials put them, and those tagged 2 moved as one body. The undoped stacks' and crystalline oxides' values were calculated beforehand in the DFT code, with the same PAW files. A threshold shift is the vacuum step of a blank, which is the same stack with a layer of HfO₂, less this stack's.", "check_against_measurements": "This method missed its check: for six elements, differences between mean shifts were 0.32 V off, where 0.25 was allowed and predicting no change gives 0.44. That supports a large change's direction, and not its size. The other quantities are unchecked. No measured shift was compared for Ge.", "limits": "There is no silicon channel, gate metal or fixed charge, and the layer was put at the interface by hand. The potentials have no explicit long-range electrostatics. PET-MAD's energies favour large dipoles more than r²SCAN's do, so it probably exaggerates differences between layers. The slab's free faces can set its gap. The melt's height is fixed by an assumed volume for each oxide, which the added thickness mostly repeats.", "note": "This is one small glass. Its step scatters from glass to glass by 0.6 to 1.2 V, depending on the layer, so only the mean of many is a prediction. A state's shares are as the DFT code divides it among the atoms, and another division would give other shares.", "zero_of_the_shifts": "The blank only adds HfO₂ to HfO₂, which should shift nothing, yet its vacuum step lies 0.26 ± 0.05 V from that of the stack with no layer, for an unknown cause. So the zero of these shifts is unsure by about that much, and those from the blank were mostly more negative than the measured ones. This layer's mean shift is negative from the blank and positive from the stack with no layer, so the calculation doesn't show which way it moves a threshold.", "threshold_shift_of_all_cells_V": {"mean": -0.193, "standard_error": 0.07, "cells": 127, "mean_from_the_stack_with_no_layer": 0.063}, "r2SCAN": {"vacuum_step_hafnia_less_silica_eV": 0.484, "slab_gap_eV": 2.345, "highest_filled_state_shares": {"Si": 0.0, "O": 0.53, "Hf": 0.05, "Ge": 0.42, "Mg": 0.0}, "lowest_empty_state_shares": {"Si": 0.1, "O": 0.67, "Hf": 0.07, "Ge": 0.13, "Mg": 0.02}, "threshold_shift_V": -1.751, "largest_force_left_eV_per_angstrom": 0.502, "dopants": {"Ge": {"effective_coordination_number": 3.92, "oxygen_bond_angstrom": 1.798, "share_of_its_oxygens_on_Si": 0.19, "share_of_its_oxygens_on_Hf": 0.71}, "Mg": {"effective_coordination_number": 4.56, "oxygen_bond_angstrom": 2.063, "share_of_its_oxygens_on_Si": 0.3, "share_of_its_oxygens_on_Hf": 0.7}}, "Si_O_Si_bridges": 43, "oxygens_on_one_Si": 10, "O_O_bonds": 1}, "structure_from_the_learned_potentials": {"cell_angstrom": [10.5, 10.5, 29.0], "elements": "Si O Si O O O O O O Si O O Si O O O Si O O O Si O O O Si O O O O O Si O Si Si Si Si Si Si O O O O O Si Si O O O Si O O Si O Si Si O O Si O Si O O O O Si O O O O O Si O O O O Hf O O O O Hf O O Hf O Hf Hf O O O O O Hf O Hf O Hf O Hf Hf Hf O Hf O Hf O Hf O Hf O O Hf O O Hf O Hf O O O O O O Hf Hf Hf Hf O O O O Hf O O O O O O O O O Hf O O O Ge O O Ge O Mg O Ge O O O O O Ge Ge Mg Ge O O O O", "tags": "1101011001111011100000001111101011110001110010010010100110011011100100011222211212221212111121121112121222112221121122111211122112222222111122121111111111111111111111", "positions_angstrom": [[10.378, 3.804, 12.68], [9.809, 2.484, 12.036], [9.562, 9.841, 6.596], [5.147, 4.528, 15.648], [8.583, 8.67, 5.988], [1.29, 4.426, 11.994], [6.761, 7.417, 17.314], [3.155, 3.699, 8.152], [9.185, 4.072, 5.892], [4.377, 6.964, 11.202], [1.688, 8.507, 10.126], [10.407, 0.057, 11.609], [8.536, 7.329, 9.05], [2.905, 9.26, 7.884], [3.8, 10.075, 10.203], [6.289, 3.207, 10.473], [3.117, 8.857, 9.395], [1.441, 1.63, 7.587], [7.373, 2.01, 6.071], [2.531, 6.176, 7.602], [7.741, 3.559, 6.523], [5.068, 5.57, 7.881], [2.299, 7.861, 5.661], [6.284, 1.317, 8.343], [0.989, 10.133, 12.799], [1.475, 2.981, 9.931], [9.475, 8.489, 9.749], [3.788, 3.39, 11.264], [7.949, 0.564, 12.502], [8.574, 0.166, 7.613], [6.557, 0.309, 13.297], [7.752, 3.458, 8.178], [4.086, 9.884, 11.791], [7.16, 2.394, 9.308], [5.28, 4.055, 11.446], [9.116, 1.122, 11.51], [7.122, 0.737, 7.086], [2.515, 6.272, 5.984], [0.587, 4.054, 7.607], [2.601, 10.099, 12.469], [5.39, 4.071, 13.088], [4.026, 7.52, 9.696], [2.121, 0.061, 5.683], [1.067, 1.28, 6.018], [9.009, 6.357, 11.705], [4.037, 5.784, 5.507], [10.129, 0.573, 5.684], [0.256, 6.425, 8.923], [3.575, 5.255, 8.436], [0.416, 9.106, 7.108], [5.403, 5.683, 11.055], [7.108, 8.424, 6.687], [9.248, 4.965, 12.478], [5.492, 5.781, 6.321], [1.964, 9.177, 6.558], [8.226, 6.288, 10.281], [5.229, 0.389, 12.321], [1.657, 3.068, 8.324], [7.347, 8.009, 8.247], [2.373, 4.006, 10.808], [9.592, 6.591, 8.006], [6.373, 9.893, 6.528], [4.799, 8.388, 11.944], [2.884, 5.336, 9.976], [0.347, 7.671, 10.023], [0.985, 2.749, 5.309], [1.237, 5.369, 5.436], [8.347, 1.566, 10.124], [6.233, 7.219, 6.055], [6.572, 4.59, 5.995], [0.334, 4.105, 6.006], [4.059, 2.241, 16.584], [8.682, 1.266, 15.898], [2.533, 8.468, 21.87], [0.77, 3.535, 23.686], [4.282, 7.354, 22.157], [6.027, 5.948, 21.671], [5.296, 5.062, 18.237], [2.814, 3.926, 18.951], [7.786, 0.728, 23.622], [6.29, 0.904, 19.491], [4.278, 3.539, 23.684], [0.776, 0.726, 23.628], [4.275, 2.104, 22.159], [2.03, 6.868, 17.729], [0.782, 7.352, 22.164], [9.391, 5.989, 19.488], [7.773, 3.538, 23.681], [2.948, 2.447, 14.148], [6.482, 6.556, 14.698], [7.821, 0.022, 18.375], [9.574, 7.348, 17.955], [9.524, 4.687, 23.259], [2.642, 9.427, 18.727], [4.791, 2.683, 14.785], [2.52, 0.691, 21.674], [9.565, 0.828, 19.522], [7.9, 4.038, 16.123], [6.695, 5.484, 16.798], [2.524, 4.686, 23.259], [4.571, 3.193, 18.174], [6.025, 3.219, 21.864], [0.722, 8.692, 18.338], [4.274, 5.978, 23.625], [0.772, 2.101, 22.157], [4.288, 8.787, 23.685], [7.926, 8.524, 18.439], [0.839, 7.22, 19.991], [6.027, 4.688, 23.253], [7.781, 8.787, 23.683], [6.032, 8.471, 21.862], [0.044, 0.674, 15.998], [0.416, 0.291, 17.962], [9.525, 5.947, 21.678], [2.272, 5.815, 19.509], [7.846, 5.157, 18.636], [9.535, 9.94, 23.254], [9.535, 8.469, 21.87], [4.622, 1.982, 19.759], [1.772, 4.49, 16.593], [9.47, 2.555, 18.081], [0.786, 8.784, 23.691], [5.6, 9.447, 19.085], [4.579, 5.842, 14.176], [0.989, 3.038, 18.289], [7.777, 2.103, 22.152], [6.034, 9.936, 23.254], [7.722, 7.334, 20.036], [0.623, 0.48, 14.109], [6.029, 0.695, 21.671], [7.773, 5.98, 23.631], [7.781, 7.354, 22.158], [4.278, 0.728, 23.627], [2.523, 3.215, 21.873], [9.53, 0.694, 21.667], [2.518, 5.943, 21.675], [0.704, 2.022, 19.969], [3.416, 6.437, 12.426], [4.137, 7.11, 19.851], [0.471, 4.798, 19.14], [0.776, 5.976, 23.636], [2.533, 9.937, 23.259], [7.87, 1.877, 20.125], [9.524, 3.222, 21.865], [9.711, 9.311, 19.492], [1.808, 3.442, 15.051], [0.802, 6.568, 14.972], [6.516, 2.293, 17.834], [4.08, 8.705, 19.146], [0.706, 8.552, 13.304], [6.224, 5.956, 19.707], [0.094, 6.868, 11.464], [0.053, 8.14, 14.893], [3.678, 7.001, 15.56], [8.218, 7.415, 12.612], [6.594, 9.33, 13.982], [1.209, 2.232, 16.335], [6.234, 1.411, 14.419], [8.081, 2.532, 16.961], [2.224, 6.138, 16.063], [1.555, 6.286, 12.986], [7.482, 7.867, 14.12], [2.652, 5.018, 14.398], [0.632, 9.097, 16.214], [8.837, 8.189, 15.19], [0.248, 3.636, 14.23]]}, "structure_after_r2SCAN": {"cell_angstrom": [10.5, 10.5, 29.0], "elements": "Si O Si O O O O O O Si O O Si O O O Si O O O Si O O O Si O O O O O Si O Si Si Si Si Si Si O O O O O Si Si O O O Si O O Si O Si Si O O Si O Si O O O O Si O O O O O Si O O O O Hf O O O O Hf O O Hf O Hf Hf O O O O O Hf O Hf O Hf O Hf Hf Hf O Hf O Hf O Hf O Hf O O Hf O O Hf O Hf O O O O O O Hf Hf Hf Hf O O O O Hf O O O O O O O O O Hf O O O Ge O O Ge O Mg O Ge O O O O O Ge Ge Mg Ge O O O O", "tags": "1101011001111011100000001111101011110001110010010010100110011011100100011222211212221212111121121112121222112221121122111211122112222222111122121111111111111111111111", "positions_angstrom": [[10.402, 4.018, 12.724], [9.724, 2.771, 12.024], [9.562, 9.841, 6.596], [5.284, 4.79, 15.647], [8.583, 8.67, 5.988], [1.275, 4.59, 11.922], [7.228, 7.86, 17.184], [3.155, 3.699, 8.152], [9.185, 4.072, 5.892], [4.483, 7.136, 11.169], [1.727, 8.675, 10.155], [10.548, 0.378, 11.557], [8.552, 7.445, 9.124], [2.905, 9.26, 7.884], [3.878, 10.22, 10.124], [6.258, 3.288, 10.428], [3.158, 8.971, 9.414], [1.441, 1.63, 7.587], [7.373, 2.01, 6.071], [2.531, 6.176, 7.602], [7.741, 3.559, 6.523], [5.068, 5.57, 7.881], [2.299, 7.861, 5.661], [6.284, 1.317, 8.343], [1.133, 10.447, 12.767], [1.512, 3.025, 9.934], [9.496, 8.638, 9.742], [3.805, 3.527, 11.292], [8.065, 0.697, 12.506], [8.574, 0.166, 7.613], [6.645, 0.513, 13.278], [7.752, 3.458, 8.178], [4.218, 10.08, 11.722], [7.138, 2.429, 9.327], [5.308, 4.193, 11.445], [9.184, 1.331, 11.525], [7.122, 0.737, 7.086], [2.515, 6.272, 5.984], [0.587, 4.054, 7.607], [2.744, 10.351, 12.396], [5.519, 4.256, 13.048], [4.047, 7.628, 9.663], [2.121, 0.061, 5.683], [1.067, 1.28, 6.018], [9.05, 6.59, 11.814], [4.037, 5.784, 5.507], [10.129, 0.573, 5.684], [0.357, 6.649, 8.902], [3.575, 5.255, 8.436], [0.416, 9.106, 7.108], [5.438, 5.805, 10.97], [7.108, 8.424, 6.687], [9.31, 5.232, 12.624], [5.492, 5.781, 6.321], [1.964, 9.177, 6.558], [8.252, 6.466, 10.386], [5.371, 0.584, 12.221], [1.657, 3.068, 8.324], [7.347, 8.009, 8.247], [2.382, 4.099, 10.813], [9.633, 6.686, 8.111], [6.373, 9.893, 6.528], [4.952, 8.587, 11.823], [2.888, 5.394, 9.936], [0.382, 7.846, 10.065], [0.985, 2.749, 5.309], [1.237, 5.369, 5.436], [8.365, 1.667, 10.122], [6.233, 7.219, 6.055], [6.572, 4.59, 5.995], [0.334, 4.105, 6.006], [4.29, 2.512, 16.7], [8.952, 1.714, 15.843], [2.837, 8.951, 21.863], [1.074, 4.017, 23.678], [4.586, 7.837, 22.15], [6.332, 6.43, 21.664], [5.625, 5.489, 18.205], [3.116, 4.477, 18.889], [8.09, 1.21, 23.615], [6.561, 1.286, 19.464], [4.582, 4.021, 23.677], [1.081, 1.208, 23.621], [4.58, 2.586, 22.152], [2.202, 7.314, 17.705], [1.086, 7.834, 22.157], [9.7, 6.528, 19.439], [8.078, 4.02, 23.674], [3.167, 2.662, 14.221], [6.618, 6.824, 14.678], [8.214, 0.6, 18.284], [9.873, 7.856, 17.959], [9.829, 5.17, 23.252], [2.942, 9.684, 18.766], [4.965, 2.901, 14.907], [2.825, 1.174, 21.667], [9.844, 1.302, 19.503], [8.146, 4.439, 16.065], [7.039, 5.914, 16.854], [2.828, 5.169, 23.252], [4.844, 3.636, 18.186], [6.33, 3.702, 21.857], [1.081, 9.198, 18.382], [4.579, 6.461, 23.618], [1.076, 2.584, 22.15], [4.592, 9.269, 23.678], [8.146, 9.085, 18.464], [1.131, 7.691, 20.011], [6.331, 5.171, 23.246], [8.086, 9.27, 23.676], [6.337, 8.954, 21.855], [0.296, 1.093, 15.986], [0.67, 0.734, 17.916], [9.829, 6.43, 21.671], [2.668, 6.385, 19.558], [8.157, 5.641, 18.587], [9.839, 10.422, 23.248], [9.84, 8.952, 21.863], [4.946, 2.485, 19.778], [1.965, 4.907, 16.492], [9.756, 3.042, 18.042], [1.091, 9.266, 23.684], [6.148, 9.836, 19.089], [4.708, 6.027, 14.193], [1.263, 3.559, 18.308], [8.082, 2.586, 22.146], [6.339, 10.419, 23.247], [8.024, 7.796, 20.03], [0.809, 0.856, 14.032], [6.334, 1.177, 21.664], [8.077, 6.462, 23.624], [8.086, 7.837, 22.151], [4.583, 1.21, 23.62], [2.827, 3.698, 21.866], [9.835, 1.176, 21.66], [2.822, 6.426, 21.668], [1.002, 2.507, 19.949], [3.499, 6.685, 12.354], [4.449, 7.432, 19.857], [0.743, 5.284, 19.13], [1.08, 6.459, 23.629], [2.838, 10.419, 23.252], [8.138, 2.299, 20.125], [9.828, 3.704, 21.858], [9.971, 9.806, 19.522], [2.013, 3.766, 15.012], [0.965, 6.933, 14.939], [6.779, 2.735, 17.782], [4.542, 8.884, 18.317], [0.796, 8.895, 13.25], [6.39, 6.551, 19.699], [0.132, 7.067, 11.496], [0.231, 8.527, 14.889], [3.749, 7.27, 15.401], [8.284, 7.709, 12.637], [6.606, 9.556, 13.982], [1.474, 2.632, 16.339], [6.368, 1.64, 14.362], [8.354, 2.953, 16.949], [2.322, 6.585, 16.126], [1.7, 6.454, 13.027], [7.6, 8.169, 14.195], [2.805, 5.184, 14.174], [0.871, 9.514, 16.147], [9.012, 8.623, 15.12], [0.403, 3.832, 14.22]]}, "run_times": ["melt and quench of 2 cells with the learned potential PET-MAD, 64 runs (166 atoms): 1,960 to 6,501 s each on 4 vCPUs (AMD EPYC, Intel Xeon).", "r²SCAN relaxation, 128 runs (166 atoms): 92 to 930 s each on 16 vCPUs (AMD EPYC, Intel Xeon).", "HSE06 single point, 4 runs (166 atoms): 463 to 975 s each on 16 vCPUs (AMD EPYC, Intel Xeon)."]}